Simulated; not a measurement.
{"step": "SiF2I2* → SiFI2* + F*", "face": "NiSi(010)", "about": "Part of a network of reactions for the thermal atomic layer deposition of NiSi on itself. The slab was cut from the crystal at rev-vdW-DF2's lattice (a = 5.156, b = 3.364, c = 5.600 Å), and is 6.7 Å thick, with its lowest 40% of atoms held and Ni and Si outermost. In rev-vdW-DF2 its surface energy is 16% above that of the lowest face that was tried, (111), at chemical potentials midway between those of the film's equilibria with its two neighbouring solids. In rev-vdW-DF2's tests of this slab with Cl, CO and an adatom, a finer k-mesh than the energies' moved an energy of adsorption by up to 0.01 eV (0.9%), a wider cell (where the site was the same) by 0.05 eV (3.9%), and more held layers by 0.03 eV (2.3%), where the percentages are of those energies' mean size. Large adsorbates in the wide cell also shift the top atoms sideways, by up to 0.5 Å, which those tests don't cover. ", "method": "Plane-wave PAW DFT in our DFT code. rev-vdW-DF2 made the structures and vibrations, from starts that learned potentials proposed, and r²SCAN+rVV10, optB88-vdW and RPBE are single points on those structures. optB88-vdW is close kin to rev-vdW-DF2, so their agreement shows little, and RPBE has no dispersion, so it binds large fragments too weakly. A star marks what is adsorbed. Each fragment is alone in its cell on a clean face, where a film that grows is crowded and rough. Energies are electronic, with no zero-point energy unless they say so. The slab is Ni40Si40, with its lowest 32 atoms held, in a cell of 1.16 nm² by 25 Å, with a dipole correction. Its k-mesh is 2×2 shifted for structures and 3×3 shifted for energies, which are extrapolated from a Gaussian smearing of 0.2 eV. Each energy had a search for lower electronic states. rev-vdW-DF2's also tested for a magnet, and the other methods have spin only where it found one. Wavenumbers are with the slab held still, so by the reduced mass the stretch of a bond to one of its atoms is too low, by up to about half where that atom is much the lighter. Reactants and products are each at their lowest found, and apart, from runs that aren't among those timed here. For a metal complex that any cycle doses, a whole silane, H2, O2, O3 and N2O, that is only among the forms in which it lands from the gas. Free molecules and solids were relaxed in rev-vdW-DF2 too, in cells and meshes of their own, and each method has one cutoff for them and the slab. Atoms count as bonded within 1.22 times the sum of their covalent radii plus 0.1 Å, and hollows of different stacking aren't told apart.", "search": "The learned potential PET-MAD began 36 scans and 80 guesses with the bonds half made, and refined the lowest. Another learned potential climbed from 32 copies of the lowest tops. DFT tried 4 of the lowest paths, and a lower one may exist. Moves between sites and conformers are taken to be faster than the step. One calculator jumped between all these structures, which is the likely cause of any warning on its trajectory's energy.", "known_errors": ["Against 15 barriers of small molecules on Ru, Rh, Ir and NiAl, derived from measurements (three are those of functionals that match molecular beams, one of them RPBE), the mean absolute error was 0.41 eV (46% of the mean size) in rev-vdW-DF2, 0.50 (55%) in r²SCAN+rVV10, 0.35 (39%) in optB88-vdW and 0.16 (18%) in RPBE. On average rev-vdW-DF2 put the 7 from the gas 0.56 eV (77%) too low, the 5 splittings on the surface 0.29 eV (31%) too low and the 3 recombinations 0.28 eV (22%) too high. In rev-vdW-DF2, 29 differences between them of over 0.2 eV (0.87 on average) were 58% off, and 86% had the right sign. So rev-vdW-DF2 missed our pass mark (0.2 eV and 25%, with differences under 50% off and 85% right in sign). RPBE met it. Trends between faces are barely tested. No measured case had a halogen, a precursor or a large ligand, or was on Mo or a silicide.", "A random 162 steps were searched again on PET-MAD alone, about three times as hard and from another seed. In rev-vdW-DF2 its top was over 0.1 eV lower (about 14% of a typical barrier) in 24, and that much higher in 11. Only 10 of the lower ones were converged saddles that lead to the products, and those were at most 0.5 eV lower.", "As a test of the program alone, VASP made r²SCAN+rVV10 single points on the same structures for 1099 steps of smaller fragments without spin. Its barriers differed from our DFT code's by a mean 0.004 eV (0.6% of their mean size), and by at most 0.03."], "outcome": "On the lowest proposed path DFT couldn't converge this step's saddle, so the barrier is only an estimate, which may be too high or too low. The top is no stationary point: DFT relaxed it with its reacting coordinates held where PET-MAD's path was highest, and with springs on any other bond within the adsorbate that was about to part. ", "reaction_energy_eV": {"rev-vdW-DF2": -1.23, "r²SCAN+rVV10": -1.39, "optB88-vdW": -1.18, "RPBE": -0.95, "range": "0.44 eV, 37% of their mean size (0.21 eV without RPBE)", "signs": "agree"}, "in_rev-vdW-DF2": {"apart": {"SiF2I2*": "I to 1 Ni", "F*": "F to 1 Si", "SiFI2*": "Si to 1 Ni; I to 1 Si (×2)"}, "at_the_top": {"bonds_to_the_slab_Å": {"I4–Ni(s)": [2.79], "I5–Ni(s)": [2.78]}, "own_bonds_Å": {"F1–Si2": 1.62, "Si2–F3": 1.59, "Si2–I4": 2.46, "Si2–I5": 2.46}, "bader_charge_e": 0.01, "bader_charges_e": {"F1": -0.87, "Si2": 2.42, "F3": -0.84, "I4": -0.35, "I5": -0.36}, "work_function_eV": {"clean": 5.01, "with_it": 4.58}, "d_band_centre_of_the_bonded_atoms_when_clean_eV": -1.77, "largest_move_of_a_slab_atom_Å": 0.22, "wavenumbers_cm-1": "19 26 32 51 53 60 79 144 154 183 192 342 414 775 887", "structure_Å": "F1 0.00 0.00 2.52; Si2 -1.31 -0.61 3.25; F3 -1.08 -0.32 4.80; I4 -3.40 0.48 2.54; I5 -1.37 -3.03 2.80; Ni(s) -2.61 -0.36 -0.01; Ni(s) -1.94 -2.98 0.08"}}, "notes": ["SiF2I2* is taken as it lands from the gas, with no full bond from its Si to the slab. A form with one may be much lower, and may be the one in which it lands on another face.", "In RPBE the reactant lies above the free molecule at this structure, so that method's rates here mean little."], "run_times": ["a search for a fragment's poses with the learned potential PET-MAD (85 atoms): 680 s on 16 vCPUs (AMD EPYC).", "a search for a step's saddles with the learned potential PET-MAD (85 atoms): 6,861 s on 16 vCPUs (Intel Xeon).", "rev-vdW-DF2 search for a saddle and its ends in our DFT code, with the learned potential PET-MAD choosing the steps (85 atoms): 8,301 s on 16 vCPUs (Intel Xeon).", "rev-vdW-DF2 relaxation of a slab in our DFT code (80 atoms): 40 s on 16 vCPUs (Intel Xeon).", "rev-vdW-DF2 single point on a slab in our DFT code, with a search for lower electronic states, 3 runs (80 to 85 atoms): 38 to 547 s each on 16 vCPUs (Intel Xeon).", "r²SCAN+rVV10 single point on a slab in our DFT code, with a search for lower electronic states, 2 runs (80 to 85 atoms): 153 to 477 s each on 16 vCPUs (AMD EPYC, Intel Xeon).", "optB88-vdW single point on a slab in our DFT code, with a search for lower electronic states, 2 runs (80 to 85 atoms): 35 to 71 s each on 16 vCPUs (AMD EPYC).", "RPBE single point on a slab in our DFT code, with a search for lower electronic states, 2 runs (80 to 85 atoms): 28 to 58 s each on 16 vCPUs (AMD EPYC).", "searches for saddles and their ends with a learned potential, and not DFT (85 atoms): 21 s on one shared H100.", "rev-vdW-DF2 force constants of an adsorbate by finite differences in our DFT code (85 atoms): 391 s on 16 vCPUs (AMD EPYC)."]}